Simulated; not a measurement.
{"formula": "NaSbS2", "space_group": "C2/c", "property": "an insulator's gap by self-consistent GW, the same whatever the starting functional", "method": {"name": "QSGW, starting from the crystal as relaxed in r²SCAN", "program": "VASP 6.6.1; our DFT code", "as_run": ["QSGW, by VASP on top of our DFT code's G₀W₀, on the structure that r²SCAN relaxed in our DFT code, without spin–orbit coupling or phonons. Starting from HSE06, the levels and orbitals are iterated in both G and the screening."], "by_quantity": ["band gap, least direct gap: QSGW"], "in_general": "Quasiparticle self-consistent GW iterates the levels and orbitals until they reproduce themselves, so it doesn't depend on the starting functional. Its screening lacks the attraction between electrons and holes and is too weak, so its gaps were 0.55 eV wider than measured ones on average over 154 crystals (Großmann and colleagues, 2025). Spin–orbit coupling and phonons, which both narrow gaps, are left out. Our DFT code calculates the first step and VASP the further cycles. Our own scripts extrapolate the first step in plane waves and k-points, add the cycles' change, corrected for their coarse mesh, and interpolate onto denser bands.", "caveats": ["It was published in P-1, but has C2/c within 0.1 Å."]}, "notes": ["QSGW, by VASP on top of our DFT code's G₀W₀, on the structure that r²SCAN relaxed in our DFT code, without spin–orbit coupling or phonons. Starting from HSE06, the levels and orbitals are iterated in both G and the screening."], "values": {"band_gap_by_QSGW_in_eV": 2.31, "least_direct_gap_by_QSGW_in_eV": 2.31}, "structure": {"cell": {"a": 8.285, "b": 8.328, "c": 6.863, "beta": 124.58}, "sites": [["Na", "4e", 0, 0.1343, 0.25], ["Sb", "4e", 0, 0.6015, 0.25], ["S", "8f", 0.2213, 0.4114, 0.2407]], "relaxed_in": "r²SCAN", "starting_structure": "a measured one from the Crystallography Open Database"}, "notes_on_the_results": {"notes": ["Band gap by QSGW: 2.31 eV, direct, at the zone-boundary point k = (0, 1, 0). Other k-points, in another valley or along a flat band, lie so near an edge in energy that whether the gap is direct is too close to tell. Taken at face value, the conduction band is 0.03 eV higher at a point near k = (0.95, 0, −0.54) than at the zone-boundary point k = (0, 1, 0). Here k is in the reciprocal axes of the conventional cell.", "Between the two edge states HSE06 gives a gap of 1.59 eV, one step of GW from it gives 2.14 and QSGW gives 2.31.", "Spin–orbit coupling narrows r²SCAN's gap by 0.05 eV, which isn't included."], "on_the_method": {"caveats": ["The numerical error is about ±0.09 eV, its largest part from the first step's extrapolations."], "uncertainty_of_the_calculation": {"band gap": "0.09 eV"}}}, "run_times": {"this_calculation": ["Our DFT code, G₀W₀@HSE06 quasiparticle energies with their ground state (8 atoms, 36 k-points, 479 bands, 100 eV screening cutoff): 48 s on 16 vCPUs (AMD EPYC).", "Our DFT code, G₀W₀@HSE06 quasiparticle energies with their ground state (8 atoms, 72 k-points, 479 bands, 100 eV screening cutoff): 54 s on 60 vCPUs (AMD EPYC).", "Our DFT code, G₀W₀@r²SCAN quasiparticle energies with their ground state, 3 runs (8 atoms, 4 k-points): from 13 s (479 bands, 100 eV screening cutoff) to 25 s (980 bands, 165 eV screening cutoff) on 4 vCPUs (AMD EPYC), summing to 55 s.", "Our DFT code, G₀W₀@r²SCAN quasiparticle energies with their ground state (8 atoms, 4 k-points, 1,898 bands, 260 eV screening cutoff): 27 s on 16 vCPUs (AMD EPYC).", "Our DFT code, r²SCAN single point with band energies, 2 runs (8 atoms, 4×4×4 k-mesh): 10 s (bands at 1 k-point) and 19 s (bands at 49 k-points) on 4 vCPUs (Intel Xeon).", "Our DFT code, r²SCAN+SOC single point with band energies (8 atoms, 4×4×4 k-mesh, with a search for the band edges over many further k-points): 23 s on 16 vCPUs (AMD EPYC)."]}}